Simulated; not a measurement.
{"formula": "Nb5Al4", "space_group": "P6_3/mcm", "property": "electric field gradients and quadrupole couplings", "method": {"name": "r²SCAN", "program": "dft", "known_error": "In our tests on 74 crystals, 83 quadrupole couplings of various elements lay typically 10% from the measured ones, and within 25% four times in five, though small ones can be far off."}, "notes": ["The gradients are for atoms at rest. Vzz is the tensor's principal value of largest size. A coupling is the size of eQVzz/h, for the isotope's tabulated quadrupole moment Q (Stone, IAEA, INDC(NDS)-0833, 2021). A site's number counts its element's sites in the structure's order."], "caution": "Some of these results are doubtful; see the notes after them.", "values": {"sites": {"Nb1": {"Vzz_1e21_V_per_m2": -2.76, "asymmetry": 0.0, "isotope": "93Nb", "quadrupole_coupling_size_MHz": 21.4, "highest_NQR_line_MHz": 3.56}, "Nb2": {"Vzz_1e21_V_per_m2": 3.26, "asymmetry": 0.89, "isotope": "93Nb", "quadrupole_coupling_size_MHz": 25.2, "highest_NQR_line_MHz": 3.92}, "Al1": {"Vzz_1e21_V_per_m2": 0.14, "asymmetry": 0.0, "Vzz_axis": "along c (towards a neighbouring Al)", "isotope": "27Al", "quadrupole_coupling_size_MHz": 0.48, "highest_NQR_line_MHz": 0.144}, "Al2": {"Vzz_1e21_V_per_m2": -1.61, "asymmetry": 0.35, "Vzz_axis": "at right angles to c", "isotope": "27Al", "quadrupole_coupling_size_MHz": 5.7, "highest_NQR_line_MHz": 1.67}}}, "structure": {"cell": {"a": 8.022, "c": 5.469}, "sites": [["Nb", "4d", "1/3", "2/3", 0], ["Nb", "6g", 0.2802, 0, 0.25], ["Al", "2b", 0, 0, 0], ["Al", "6g", 0.6162, 0, 0.25]], "relaxed_in": "r²SCAN", "starting_structure": "a guess, made by putting other elements into another crystal's structure, and relaxing or resizing it with learned potentials"}, "ground_state": {"method": "r²SCAN", "program": "dft", "energy_above_hull_meV_per_atom": 63, "magnetic_order": "none"}, "notes_on_the_results": {"notes": ["By Löwdin's projections, Al1's p orbital along the axis of Vzz holds 0.71 electrons, and the two across it 0.74 each on average; Al2's p orbital along the axis of Vzz holds 0.85 electrons, and the two across it 0.75 each on average. These counts move charge from anions to cations, so they compare only between sites with like neighbours, and to about 0.03 electron. In our tests an imbalance of under 0.2 electron followed the gradient poorly.", "At Nb1 and Nb2, a coarser mesh of k-points may change the gradient by up to a quarter, or by 0.04 × 10²¹ V/m² where it is small.", "Where the asymmetry is near 1, Vzz's sign and axis say little."]}, "run_times": {"this_property": ["r²SCAN single point with electric field gradients (18 atoms, 768 k-points): 8 s on 16 vCPUs (AMD EPYC).", "r²SCAN single point with electric field gradients (18 atoms, 324 k-points): 23 s on 4 vCPUs (Intel Xeon).", "r²SCAN single point (18 atoms, 324 k-points): 42 s on 4 vCPUs (Intel Xeon).", "Together these used 6.5 vCPU-minutes."]}}